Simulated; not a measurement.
{"formula": "RhGeTe3", "space_group": "R-3", "property": "point defect", "of": {"defect": "interstitial H"}, "method": {"name": "DD-RSH-CAM supercell at one k-point, with the atoms held where r²SCAN+rVV10 left them after a search in PBEsol, and corrected for its size", "program": "VASP 6.6.1, with our DFT code for the band gap and the permittivities, our DFT code for the step to the valence-band top, and pydefect 0.10.1 for the correction", "known_error": "Hydrogen's levels were 0.13 eV from measured ones on average in eight semiconductors. Any check of this hybrid's levels against measurement, here or in the notes, used r²SCAN's step from the supercell's highest filled level to the valence-band top. None was repeated with the hybrid's own step, which is used here. That step is calculated in our DFT code, and is taken to be the same in VASP."}, "notes": ["Charges from +1 to −1 were calculated, in a supercell of 50 atoms whose images lie 10.3 Å apart. There, at one mean-value k-point, away from Γ, VASP relaxed 13 defect structures with PBEsol, and then, with r²SCAN+rVV10, the best at each charge that the defect held. A relaxation stops, often at its first step in the second functional, once it is predicted to gain under 4 meV more in the first or 8 meV in the second, and that gain is counted. One that runs out of steps may have up to 50 meV left. The size correction (after Kumagai and Oba) uses a static permittivity of 12 to 21 by axis.", "This method has missed carriers that trap themselves on low-spin Co in its oxides, so it may miss one on Rh here, and a level near a band edge may in truth be deeper.", "Only its likeliest places were calculated, so a lower one may have been missed. Only the nearest neighbours are listed, so longer bonds may be left out.", "The remaining notes are on the crystal's structure and ground state.", "With spin–orbit coupling a gap in r²SCAN+rVV10 is usually too narrow, so it needn't be nearer the real one than the gap without."], "caution": "Some of these results are doubtful; see the notes after them.", "values": {"host_band_gap_eV": 0.52, "stable_charges": [1, 0, -1], "transition_levels": [{"charges": "+1/0", "above_valence_band_eV": 0.13, "below_conduction_band_eV": 0.39}, {"charges": "0/-1", "above_valence_band_eV": 0.28, "below_conduction_band_eV": 0.24}]}, "structure": {"cell": {"a": 6.815, "c": 19.986}, "sites": [["Rh", "6c", 0, 0, 0.1652], ["Ge", "6c", 0, 0, 0.4403], ["Te", "18f", 0.0042, 0.3801, 0.4192]], "relaxed_in": "r²SCAN+rVV10", "starting_structure": "a calculated one from the Alexandria database"}, "ground_state": {"method": "r²SCAN+rVV10", "program": "our DFT code", "energy_above_hull_meV_per_atom": 26, "magnetic_order": "none"}, "notes_on_the_results": {"notes": ["VASP then ran DD-RSH-CAM on three of the defect's structures and on the perfect cell, with the atoms held. Those are the states that were stable in r²SCAN or might become so, and the hybrid hasn't tested any other charge. The valence-band top is the perfect cell's highest level, moved by DD-RSH-CAM's own step from its k-point to the true top, and the gap of 0.5 eV is DD-RSH-CAM's by our DFT code. These values leave out spin–orbit coupling, which narrows the ground state's gap by 0.20 eV. The step from the perfect cell's highest filled level to the valence-band top is 0.28 eV, by two DD-RSH-CAM runs in our DFT code on r²SCAN+rVV10's structures: the perfect supercell at its one k-point, and the crystal's own cell on a k-mesh. Having only one k-point shifts that level, usually downwards through the exact exchange, and counting the step from it cancels that error. DD-RSH-CAM's share of exact exchange falls from 100% at short range to 6% at long range, which is the inverse of the crystal's electronic permittivity, and is half way between at 0.4 Å. Where a band edge is made of d levels whose shell isn't full, DD-RSH-CAM's gap can be far too wide: by 1 to 3 eV in the monoxides from MnO to NiO (Liu et al., 2020, J. Phys.: Condens. Matter 32, 015502). In our tests it is 0.7 eV too wide in TiO₂, whose shell is empty, and in LiCoO₂, whose cobalt has no moment, it is 6.5 eV where HSE06 gives 4.2.", "As the Fermi level rises through the gap, the defect's charge goes from +1 to 0, then −1. (+1/0) lies 0.13 eV above the valence-band top and 0.39 eV below the conduction-band bottom. (0/−1) lies 0.28 eV above the valence-band top and 0.24 eV below the conduction-band bottom.", "Counting from the valence-band top, the study from r²SCAN+rVV10's energies, in HSE06's gap of 0.6 eV, has (+1/0) at 0.34 eV; (0/−1) at 0.43 eV. That puts (+1/0) 0.26 eV and (0/−1) 0.17 eV below HSE06's conduction-band bottom.", "At a charge of +1, it has 1 Rh at 1.58 Å. At a charge of 0, with one unpaired electron and 56% of the atoms' spin on three Te and one Ge, it has 1 Ge at 1.57 Å. At a charge of −1, it has 1 Ge at 1.57 Å.", "The charge 0 is stable by only 0.08 eV, which is within this method's error, so it may not be stable at all.", "The remaining notes are on the crystal's structure and ground state.", "In r²SCAN+rVV10, a gap as narrow as this crystal's is often half the real one, or less."]}, "run_times": {"this_property": ["Our DFT code, r²SCAN DFPT permittivity and Born charges with their ground state (10 atoms, 196 k-points, further k-points of its own for the field's response): 78 s on 16 vCPUs (AMD EPYC).", "Our DFT code, RPA@r²SCAN dielectric matrix at one q-point with its ground state (10 atoms, 4 k-points, 1,118 empty bands, 150 eV screening cutoff): 30 s on 16 vCPUs (Intel Xeon).", "Our DFT code, DD-RSH-CAM single point, 2 runs (10 atoms, 4×4×4 k-mesh): 3.1 to 3.8 min each on 16 vCPUs (Intel Xeon).", "Our DFT code, DD-RSH-CAM's screened stand-in single point with band energies (10 atoms, 4×4×4 k-mesh, bands at 3 k-points): 2.8 min on 16 vCPUs (Intel Xeon).", "Our DFT code, r²SCAN single point, 2 runs (10 atoms): 9 s (50 k-points) and 17 s (196 k-points) on 4 vCPUs (AMD EPYC).", "Our DFT code, r²SCAN single point with band energies (10 atoms, 98 k-points, bands at 91 k-points): 9 s on 16 vCPUs (AMD EPYC).", "Our DFT code, r²SCAN single point with band energies, 4 runs (10 atoms, 98 k-points): from 13 s (bands at 15 k-points) to 21 s (bands at 45 k-points) on 4 vCPUs (AMD EPYC), summing to 65 s.", "Our DFT code, HSE06 single point with band energies (10 atoms, 4×4×4 k-mesh, bands at 3 k-points): 2.5 min on 16 vCPUs (Intel Xeon).", "Our DFT code, HSE06 single point (10 atoms, 4×4×4 k-mesh): 84 s on 16 vCPUs (Intel Xeon).", "Our DFT code, r²SCAN single point with band energies (10 atoms, 81 k-points, bands at 4 k-points): 15 s on 4 vCPUs (Intel Xeon).", "Our DFT code, r²SCAN DFPT Γ-point phonons, permittivity and Born charges with their ground state (10 atoms, 196 k-points, further k-points of its own for the field's response): 5.4 min on 16 vCPUs (Intel Xeon).", "pydefect, finite-size charge corrections, 15 runs: 2 to 3 s each on 4 vCPUs (AMD EPYC), summing to 33 s.", "Our DFT code, DD-RSH-CAM single point of the perfect supercell for the step to the valence-band top (50 atoms, 1 k-point): 16 s on 16 vCPUs (Intel Xeon).", "Our DFT code, DD-RSH-CAM single point with band edges for the step to the valence-band top (10 atoms, 100 k-points): 36 s on 16 vCPUs (Intel Xeon).", "Its runs, timed or not, include those on the perfect crystal, and the semilocal search for the defect's structures."]}}